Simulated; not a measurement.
{"formula": "SrGaTeO5", "space_group": "C2/c", "property": "electric field gradients and quadrupole couplings", "method": {"name": "r²SCAN", "program": "dft", "known_error": "In our tests on 74 crystals, 83 quadrupole couplings of various elements lay typically 10% from the measured ones, and within 25% four times in five, though small ones can be far off."}, "notes": ["The gradients are for atoms at rest. Vzz is the tensor's principal value of largest size. A coupling is the size of eQVzz/h, for the isotope's tabulated quadrupole moment Q (Stone, IAEA, INDC(NDS)-0833, 2021). A site's number counts its element's sites in the structure's order.", "Spin–orbit coupling is left out, which can move the gradients at and beside Te. In our tests it moved some heavy elements' by next to nothing, and Bi's in Bi₂Se₃ by over half."], "caution": "Some of these results are doubtful; see the notes after them.", "structure": {"cell": {"a": 6.968, "b": 9.372, "c": 7.594, "beta": 114.24}, "sites": [["Sr", "4e", 0, 0.3333, 0.25], ["Ga", "4e", 0, 0.6873, 0.25], ["Te", "4a", 0, 0, 0], ["O", "4e", 0, 0.0645, 0.25], ["O", "8f", 0.1003, 0.204, 0.6021], ["O", "8f", 0.1925, 0.4405, 0.9185]], "relaxed_in": "r²SCAN", "starting_structure": "a calculated one from the Alexandria database"}, "values": {"sites": {"Sr": {"Vzz_1e21_V_per_m2": 11.6, "asymmetry": 0.01, "isotope": "87Sr", "quadrupole_coupling_size_MHz": 85.3, "highest_NQR_line_MHz": 14.2}, "Ga": {"Vzz_1e21_V_per_m2": 2.95, "asymmetry": 0.2, "Vzz_axis": "at 69° to its shortest bond (to O)", "isotope": "69Ga", "quadrupole_coupling_size_MHz": 12.2, "highest_NQR_line_MHz": 6.14}, "Te": {"Vzz_1e21_V_per_m2": -3.6, "asymmetry": 0.87}, "O1": {"Vzz_1e21_V_per_m2": 16.3, "asymmetry": 0.22, "isotope": "17O", "quadrupole_coupling_size_MHz": 10.1, "highest_NQR_line_MHz": 3.0}, "O2": {"Vzz_1e21_V_per_m2": 9.5, "asymmetry": 0.45, "isotope": "17O", "quadrupole_coupling_size_MHz": 5.88, "highest_NQR_line_MHz": 1.7}, "O3": {"Vzz_1e21_V_per_m2": 10.6, "asymmetry": 0.36, "isotope": "17O", "quadrupole_coupling_size_MHz": 6.58, "highest_NQR_line_MHz": 1.93}}}, "ground_state": {"method": "r²SCAN", "program": "dft", "energy_above_hull_meV_per_atom": 115, "magnetic_order": "none"}, "notes_on_the_results": {"notes": ["By Löwdin's projections, Ga's p orbital along the axis of Vzz holds 0.42 electrons, and the two across it 0.44 each on average. These counts move charge from anions to cations, so they compare only between sites with like neighbours, and to about 0.03 electron. In our tests an imbalance of under 0.2 electron followed the gradient poorly.", "At Sr, Te, O1, O2 and O3, a coarser mesh of k-points may change the gradient by up to a quarter, or by 0.04 × 10²¹ V/m² where it is small.", "Where the asymmetry is near 1, Vzz's sign and axis say little.", "The remaining notes are on the crystal's structure and ground state.", "By the formula's charges, its Te has a partly filled s shell, so in the real crystal those ions may split into two valences and open a gap. In our tests BaBiO₃, SrBiO₃ and BiO₂ were metals with one Bi site, but had gaps in lower forms with two."]}, "run_times": {"this_property": ["r²SCAN single point with electric field gradients, 2 runs (16 atoms): 14 s (420 k-points) and 21 s (864 k-points) on 16 vCPUs (AMD EPYC).", "r²SCAN single point (16 atoms, 420 k-points): 19 s on 16 vCPUs (AMD EPYC).", "Together these used 14 vCPU-minutes."]}}